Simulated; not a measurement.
{"formula": "CsSbCl4F2", "space_group": "P4_2/m", "property": "band gap", "method": {"name": "HSE06, without phonons or spin–orbit coupling, but for the values that name the coupling", "program": "dft", "known_error": "In our tests on 31 oxides and halides of Zn, Cd, Ga, In, Ge, Sn or Sb, HSE06's gap was nearly always narrower than the measured one, by 0.55 eV on average."}, "notes": ["The change that spin–orbit coupling makes to the gap is from HSE06 made self-consistent with it."], "structure": {"cell": {"a": 6.82, "c": 11.142}, "sites": [["Cs", "2e", 0, 0, 0.25], ["Sb", "2c", 0, 0.5, 0], ["Cl", "8k", 0.2376, 0.4468, 0.1501], ["F", "4j", 0.059, 0.7786, 0]], "relaxed_in": "r²SCAN+rVV10", "starting_structure": "a calculated one, made by putting other elements into a structure from the Materials Project or the Crystallography Open Database and relaxing it with the learned potential PET-OMat"}, "values": {"band_gap_eV": 3.7, "gap_type": "direct", "valence_top_at": "Γ", "conduction_bottom_at": "Γ", "least_direct_gap_eV": 3.7, "band_gap_with_spin_orbit_eV": 3.7, "least_direct_gap_with_spin_orbit_eV": 3.7}, "ground_state": {"method": "r²SCAN+rVV10", "program": "dft", "energy_above_hull_meV_per_atom": 56, "band_gap_eV": 2.8, "band_gap_with_spin_orbit_eV": 2.8, "magnetic_order": "none"}, "run_times": {"this_property": ["HSE06 single point with band energies (16 atoms, 18 k-points, bands at 4 k-points): 26 s on 16 vCPUs (Intel Xeon).", "HSE06 single point (16 atoms, 8 k-points): 11 s on 16 vCPUs (Intel Xeon).", "HSE06+SOC single point (16 atoms, 8 k-points): 56 s on 16 vCPUs (Intel Xeon).", "Together these used 25 vCPU-minutes."]}}